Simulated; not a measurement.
{"formula": "MnCrVSe4", "space_group": "Cm", "property": "band gap", "method": {"name": "HSE06, without phonons or spin–orbit coupling", "program": "dft", "known_error": "In our tests HSE06 and r²SCAN disagreed on which magnets are half-metals, as on Co₂MnSi and Co₂FeSi, and we have no test of one spin's gap against measurement."}, "notes": ["HSE06 exaggerates a metal's splitting of the spins, and can make a half-metal of one that really has no such gap, or no moments.", "The calculation keeps the crystal's symmetry, so it could miss a gap that needs orbitals or charges to order, or atoms to pair.", "The remaining notes are on the crystal's structure and ground state.", "Without a U, r²SCAN can turn an insulating sulfide or selenide with moments into a metal, as r²SCAN did GaV₄S₈ in our tests, though most such metals had no gap in HSE06 either.", "r²SCAN can give a metal moments that are too large, or that the real one lacks, and can choose the wrong order."], "caution": "The crystal's structure or ground state is in some doubt; see the notes after the results.", "values": {"band_gap_eV": 0.0, "gap_of_one_spin_eV": 1.83}, "structure": {"cell": {"a": 13.239, "b": 3.697, "c": 6.495, "beta": 116.86}, "sites": [["Mn", "2a", 0, 0, 0], ["Cr", "2a", 0.2678, 0, 0.2913], ["V", "2a", 0.5401, 0, 0.588], ["Se", "2a", 0.1522, 0, 0.8429], ["Se", "2a", 0.3859, 0, 0.7244], ["Se", "2a", 0.6349, 0, 0.3112], ["Se", "2a", 0.9021, 0, 0.274]], "relaxed_in": "r²SCAN", "starting_structure": "a calculated one from the Open Quantum Materials Database"}, "ground_state": {"method": "r²SCAN", "program": "dft", "energy_above_hull_meV_per_atom": 61, "band_gap_eV": 0.0, "magnetic_order": "ferromagnetic"}, "notes_on_the_results": {"notes": ["It is a half-metal in HSE06: the minority spin has a gap of 1.83 eV, with the Fermi level about 1.0 eV above the gap's lower edge.", "In r²SCAN it is a half-metal too.", "The remaining notes are on the crystal's structure and ground state.", "The crystal's relaxation moved far from the starting structure."]}, "run_times": {"this_property": ["HSE06 single point with band energies (7 atoms, 135 k-points, bands at 16 k-points, spin-polarised): 2.3 min on 16 vCPUs (AMD EPYC).", "PBEsol+U single point, 6 runs (7 atoms, 30 k-points, spin-polarised): 10 to 13 s each on 4 vCPUs (AMD EPYC), summing to 66 s.", "PBEsol+U search for the lowest filling of the orbitals (7 atoms, 30 k-points, spin-polarised, light settings): 87 s on 4 vCPUs (AMD EPYC).", "HSE06 single point with band energies (7 atoms, 135 k-points, bands at 16 k-points, spin-polarised): 20 min on 16 vCPUs (AMD EPYC).", "Together these used 6.1 vCPU-hours."]}}